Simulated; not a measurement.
{"formula": "Y6Rh2Ag", "space_group": "Immm", "property": "relaxed structure and formation energy", "method": {"name": "r²SCAN", "program": "dft", "known_error": "On alloys and other crystals with few anions or none in our tests, it missed measured formation enthalpies by 0.05 eV per atom and volumes by 1.5% on average. Its competing phases and elements may have used any of our builds. Put on one zero, their energies agreed within 0.13 meV per atom in nine of ten, but about one magnetic run in fifty ended in another state."}, "notes": ["A learned potential took the relaxation's first steps, and DFT finished it. No distortion of lower symmetry was looked for, except any that an order of spins or orbitals brings, so the crystal may be unstable against one.", "The hull is built from a list of measured and predicted phases of these elements, in the same method. Most of those were relaxed by a learned potential and then loosely by DFT, which in a few left the potential's cell as it was.", "In our tests the cohesive energies of 22 transition metals missed by 0.4 eV per atom on average, and a compound carries its elements' errors in proportion.", "The states at the Fermi level are averaged over about 0.1 eV.", "A label such as Y1 counts that element's sites, in the structure's order.", "The formation energy is relative to hcp Y (ferromagnetic in r²SCAN, unlike the real metal; the moments lower that metal by about 40 meV per Y atom), fcc Rh and fcc Ag.", "Our list of phases has no other structure of this formula, so none was compared."], "caution": "Some of these results are doubtful; see the notes after them.", "structure": {"cell": {"a": 9.362, "b": 9.666, "c": 10.236}, "sites": [["Y", "8l", 0, 0.305, 0.2368], ["Y", "8m", 0.1907, 0, 0.1712], ["Y", "8n", 0.283, 0.3217, 0], ["Rh", "4g", 0, 0.1657, 0], ["Rh", "4i", 0, 0, 0.3709], ["Ag", "2b", 0, 0.5, 0.5], ["Ag", "2d", 0.5, 0, 0.5]], "relaxed_in": "r²SCAN", "before_relaxation": {"source": "a calculated one from the Alexandria database", "space_group": "Immm", "cell": {"a": 9.373, "b": 9.612, "c": 10.337}, "sites": [["Y", "8l", 0, 0.3044, 0.2379], ["Y", "8m", 0.193, 0, 0.1718], ["Y", "8n", 0.2822, 0.3206, 0], ["Rh", "4g", 0, 0.1654, 0], ["Rh", "4i", 0, 0, 0.3701], ["Ag", "2b", 0, 0.5, 0.5], ["Ag", "2d", 0.5, 0, 0.5]]}}, "values": {"formation_energy_eV_per_atom": -0.499, "energy_above_hull_meV_per_atom": 29, "cohesive_energy_eV_per_atom": 4.77, "band_gap_eV": 0.0, "states_at_fermi_level_per_eV_per_atom": 0.95, "unenhanced_sommerfeld_coefficient_mJ_per_K2_per_mol_of_atoms": 2.25, "density_g_per_cm3": 6.07, "volume_Å3_per_atom": 25.73, "magnetic_order": "ferromagnetic", "kind_of_order_is_decided_in_this_method": false, "net_moment_μB_per_formula_unit": 0.69, "dimensions_of_bonding": 3, "is_polar": false, "nearest_neighbours_Å": {"Rh–Rh": 2.64, "Y–Rh": 2.71, "Y–Ag": 3.07}, "neighbours": {"Y1": "2 Rh at 2.77 and 3.25 Å, 2 Ag at 3.07 and 3.29 Å and 8 Y (2 at 3.51, 2 at 3.58 and 4 at 3.59 Å)", "Y2": "3 Rh (1 at 2.71 and 2 at 2.97 Å), 1 Ag at 3.38 Å and 10 Y at 3.51 to 3.79 Å", "Y3": "3 Rh (2 at 2.97 and 1 at 3.05 Å), 2 Ag at 3.16 and 3.71 Å and 9 Y at 3.45 to 3.79 Å", "Rh1": "8 Y (2 at 2.77, 4 at 2.97 and 2 at 3.05 Å), 1 Rh at 3.20 Å and 1 Ag at 3.23 Å", "Rh2": "1 Rh at 2.64 Å and 8 Y (2 at 2.71, 4 at 2.97 and 2 at 3.25 Å)", "Ag1": "12 Y (4 at 3.29, 4 at 3.38 and 4 at 3.71 Å) [icosahedron]", "Ag2": "8 Y (4 at 3.07 and 4 at 3.16 Å) and 2 Rh at 3.23 Å"}, "lowest_mixture_of_other_formulas": [{"formula": "Y5Rh2", "space_group": "C2/c", "share_of_atoms": 0.778, "formation_energy_eV_per_atom": -0.586, "structure_is_by_analogy": true}, {"formula": "YAg", "space_group": "Pm-3m", "share_of_atoms": 0.222, "formation_energy_eV_per_atom": -0.323, "structure_is_from": "the Materials Project"}], "energy_above_that_mixture_meV_per_atom": 29}, "notes_on_the_results": {"notes": ["The magnetic order is undecided, since the lowest states are too close to rank with confidence. DFT often gives a metal weak moments that the real one lacks, so this one's may not be real."]}, "run_times": {"relaxation_and_ground_state": ["The learned potential PET-MAD, first guess at the structure, which DFT may not use (18 atoms): 9 s on 4 vCPUs (AMD EPYC).", "r²SCAN single point, 2 runs (18 atoms): 18 s (72 k-points, light settings) and 46 s (3×3×3 k-mesh, spin-polarised) on 4 vCPUs.", "r²SCAN single point, 12 runs (18 atoms): from 14 s to 82 s (both of those: 72 k-points, spin-polarised, light settings) on 16 vCPUs, summing to 5.6 min.", "r²SCAN relaxation (18 atoms, 96 k-points, spin-polarised, 5 steps): 58 s on 16 vCPUs (AMD EPYC).", "r²SCAN single point with band energies (18 atoms, 192 k-points, bands at 107 k-points, spin-polarised): 76 s on 16 vCPUs (AMD EPYC).", "Together these used 2.2 vCPU-hours."]}}